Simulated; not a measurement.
{"formula": "Rb3PrTb2Te6", "space_group": "C2/m", "property": "refractive index and optical absorption", "method": {"name": "r²SCAN+rVV10 by independent particles, moved to HSE06's gap, without excitons, local fields, phonons or spin–orbit coupling", "program": "our DFT code", "known_error": "We have no test with 4f electrons held in the core, and in our tests on 54 other crystals with direct gaps over 1.2 eV, it missed the refractive index measured below the gap by 3% on average."}, "notes": ["If p, d or f levels of Te form a band edge, spin–orbit coupling mixes them, which can brighten a weak or forbidden transition, though not one that parity forbids, and can shrink the spread between polarisations. The 4f electrons of Pr and Tb are held in the core, so every transition from or to them is missing, and the real crystal can absorb light below these onsets.", "The onsets share the error of HSE06's gap. In our tests on six semiconductors with 4f electrons in the core, HSE06's gap was narrower than the measured one, mostly an edge of absorption, by 0.35 eV on average and by up to 0.6.", "Coordinates of k are in the reciprocal axes of the conventional cell.", "The remaining notes are on the crystal's structure and ground state.", "Pr and Tb are calculated as trivalent, with their 4f electrons held in the core, so those moments and levels are left out. Their PAW files are pslibrary's, regenerated with an added f projector that was set by agreement with VASP.", "The gap in r²SCAN+rVV10 is typically 20 to 30% too narrow, by our tests.", "With spin–orbit coupling a gap in r²SCAN+rVV10 is usually too narrow, so it needn't be nearer the real one than the gap without.", "The ground state's values with spin–orbit coupling are our DFT code's without it, plus the changes that VASP finds in r²SCAN, since our DFT code can't add it with our PAW files that hold 4f electrons in the core."], "caution": "Some of these results are doubtful; see the notes after them.", "structure": {"cell": {"a": 7.869, "b": 13.63, "c": 8.841, "beta": 107.27}, "sites": [["Rb", "2a", 0, 0, 0], ["Rb", "4g", 0, 0.3361, 0], ["Pr", "2d", 0, 0.5, 0.5], ["Tb", "4h", 0, 0.1671, 0.5], ["Te", "4i", 0.2261, 0, 0.7039], ["Te", "8j", 0.2394, 0.3291, 0.7052]], "relaxed_in": "r²SCAN+rVV10", "starting_structure": "a calculated one from the Alexandria database"}, "values": {"refractive_index_at_long_wavelengths": 2.48, "electronic_permittivity": 6.14, "refractive_index_at_589_nm": 2.79, "refractive_index_at_589_nm_by_polarisation": {"perpendicular to the ab plane": 2.58, "along b": 2.88, "along a": 2.88}, "birefringence_at_long_wavelengths": 0.163, "birefringence_at_589_nm": 0.302, "abbe_number": null, "onset_of_direct_absorption_at_1_per_μm_eV": 2.74, "onset_above_band_gap_eV": 0.82, "onset_of_direct_absorption_at_10_per_μm_eV": 2.86, "direct_absorption_at_589_nm_per_μm": 0, "efficiency_of_an_ideal_solar_cell_0.5_μm_thick_by_direct_absorption_percent": 5.4}, "ground_state": {"method": "r²SCAN+rVV10", "program": "our DFT code", "energy_above_hull_meV_per_atom": 2, "magnetic_order_without_4f_moments": "none"}, "notes_on_the_results": {"notes": ["Every transition is moved up by 0.41 eV, which makes the least direct gap 2.53 eV, as in HSE06. The band gap in HSE06 is 1.92 eV, and without phonons nothing is absorbed between the two.", "The transition across r²SCAN+rVV10's least direct gap, at a point near k = (0, 0.84, 0), is forbidden or nearly so: its Kane energy 2|p|²/m is under 0.01 eV. The first transition at that point whose mean Kane energy is 1 eV or more lies 0.41 eV higher.", "Some polarisation reaches 1 per μm at 2.74 eV, and at 2.82 eV all of them do, a spread of 0.08 eV. The first polarisation lies along a and the last perpendicular to the ab plane, 86° apart.", "Up to 10 eV, the mean ε₂, smoothed by 0.1 eV, has peaks of 11 at 3.1 eV and 8.8 at 5.3 eV.", "The mean index rises by 0.4121 from 656 to 486 nm, for an Abbe number of 4.3, which doesn't count, since the crystal absorbs at or near those wavelengths.", "Sunlight (AM1.5G) offers 16.5 mA/cm² above the band gap of 1.92 eV, of which a film 500 nm thick on a mirror, with no reflection at its front, absorbs 3.7 by direct transitions. With only the radiative loss of a perfect absorber with that gap, a film's efficiency would be 5.4%. With so indirect a gap a real film also absorbs with a phonon's help, as silicon does, and could be far more efficient.", "Spin–orbit coupling, which is left out, narrows the least direct gap by an estimated 0.12 eV, and may move the onsets by as much.", "The remaining notes are on the crystal's structure and ground state.", "The ground state's band edges weren't searched for again with spin–orbit coupling, so its gap with that may be too wide."]}, "run_times": {"this_property": ["Our DFT code, HSE06 single point with band energies (12 atoms, 3×3×3 k-mesh, bands at 8 k-points): 5.4 min on 16 vCPUs (Intel Xeon).", "Our DFT code, r²SCAN+rVV10 single point with independent-particle optics (12 atoms, 36 k-points, 170 bands, k·p interpolation between the k-points): 2.8 min on 4 vCPUs (Intel Xeon).", "Our DFT code, r²SCAN+rVV10 single point with independent-particle optics (12 atoms, 36 k-points, 1 k-point for the optics, 41 empty bands): 75 s on 4 vCPUs (Intel Xeon).", "Together these used 1.7 vCPU-hours."]}}